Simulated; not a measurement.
{"material": "amorphous Fe₆₃B₂₂Zr₁₅", "nominal_atomic_percent": {"B": 22.0, "Fe": 63.0, "Zr": 15.0}, "how_its_cells_were_made": "The learned potential PET-OMat-S 1.0 cooled 4 melts of about 100 atoms (starting temperature 3100 to 3300 K) at 84 to 91 K/ps, with its pressure corrected to DFT's, to 45% of their starting temperature, and then to 300 K in a few ps. VASP, in r²SCAN at one k-point, with collinear spin from a ferromagnetic start, then relaxed each glass's atoms and volume at 0 K. So fast a quench leaves more disorder than a real glass has, and the composition may really crystallise or unmix.", "cell": "Number 3 of 4. One cell's values scatter about the glass's.", "atoms_in_the_cell": {"B": 22, "Fe": 63, "Zr": 15}, "structure": {"method": "A learned potential's quench, relaxed in r²SCAN by VASP.", "cubic_cell_side_angstrom": 10.615, "positions_angstrom": {"B": [[8.4, 4.23, 0.2], [8.82, 8.5, 4.86], [3.65, 8.48, 4.15], [10.15, 6.3, 9.63], [2.81, 10.56, 1.34], [8.26, 3.52, 3.48], [2.87, 5.44, 3.76], [2.28, 1.0, 0.02], [5.89, 5.93, 3.19], [0.77, 3.69, 5.8], [0.64, 8.53, 3.43], [0.59, 3.43, 2.36], [2.62, 7.38, 0.84], [3.0, 0.34, 6.06], [7.32, 8.5, 7.83], [0.19, 1.67, 2.39], [7.69, 0.56, 0.82], [5.19, 5.44, 1.63], [6.57, 0.25, 5.73], [3.24, 5.16, 9.36], [9.9, 1.01, 8.3], [6.58, 9.15, 9.3]], "Fe": [[7.76, 9.03, 0.47], [5.69, 0.94, 3.91], [8.62, 5.16, 8.79], [5.64, 8.43, 3.49], [2.08, 7.15, 4.59], [1.02, 0.23, 6.63], [1.0, 10.4, 2.4], [2.74, 4.43, 5.63], [6.8, 8.55, 5.84], [10.08, 6.96, 4.19], [3.89, 4.0, 7.77], [0.51, 7.28, 8.12], [9.26, 2.9, 1.6], [6.2, 10.46, 7.65], [0.64, 5.97, 6.07], [6.14, 4.29, 6.86], [8.95, 0.45, 2.44], [5.17, 2.15, 8.79], [9.99, 2.66, 4.09], [0.85, 2.77, 0.32], [2.69, 8.65, 6.66], [1.15, 1.51, 8.88], [1.62, 6.24, 10.1], [2.04, 9.76, 4.58], [6.78, 4.44, 4.5], [4.36, 6.48, 0.04], [10.21, 2.14, 6.49], [5.09, 8.38, 7.82], [7.45, 2.4, 10.57], [2.66, 6.25, 7.32], [9.04, 7.41, 6.62], [8.31, 10.39, 9.13], [9.59, 2.91, 9.49], [8.73, 8.55, 2.7], [6.54, 7.17, 1.6], [10.42, 4.92, 0.54], [2.32, 2.3, 6.98], [3.86, 10.42, 3.09], [3.04, 2.81, 9.72], [2.98, 7.87, 9.11], [2.46, 8.64, 2.38], [9.46, 5.12, 2.79], [6.46, 10.15, 2.09], [6.58, 7.16, 9.63], [8.89, 7.94, 9.06], [7.17, 4.64, 1.97], [3.97, 6.78, 2.61], [4.64, 9.81, 5.53], [7.78, 1.97, 4.95], [0.93, 4.7, 3.99], [0.29, 8.62, 5.72], [1.93, 9.49, 10.48], [6.25, 0.42, 10.0], [7.59, 6.78, 4.18], [10.25, 0.12, 4.39], [4.78, 6.12, 8.21], [7.58, 10.03, 4.16], [1.22, 6.46, 2.46], [6.98, 6.45, 7.26], [7.18, 2.05, 2.53], [8.37, 6.31, 0.36], [0.41, 9.58, 8.54], [2.27, 1.88, 1.86]], "Zr": [[4.71, 1.6, 0.98], [4.89, 2.06, 6.07], [2.73, 4.61, 1.24], [7.64, 2.25, 7.81], [10.6, 8.02, 0.79], [4.67, 8.97, 0.49], [4.76, 6.5, 5.39], [5.86, 4.45, 10.05], [8.87, 10.22, 6.62], [0.92, 4.31, 8.31], [8.98, 4.68, 5.79], [10.18, 0.48, 0.16], [1.96, 1.92, 4.34], [4.66, 3.76, 3.39], [3.44, 0.07, 8.48]]}}, "density": {"method": "The volume that VASP's r²SCAN gave after the learned potential's quench.", "known_error": "Against 31 measured amorphous metals it was 3% high on average, and its root-mean-square error in a change was 9%.", "g_per_cm3": 7.11}}